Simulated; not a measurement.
{"step": "SiFI2* → SiFI* + I*", "face": "C49-TiSi₂(021)", "about": "Part of a network of reactions for the thermal atomic layer deposition of TiSi2 on itself. The slab was cut from the crystal at rev-vdW-DF2's lattice (a = 3.537, b = 13.585, c = 3.572 Å), and is 8.6 Å thick, with its lowest 56% of atoms held and Si outermost. In rev-vdW-DF2 it had the lowest surface energy, by only 0.1%, of 34 endings of 9 low-index faces that aren't polar, each in its smallest cell, at chemical potentials midway between those of the film's equilibria with its two neighbouring solids. In rev-vdW-DF2's tests of this slab with Cl, CO and an adatom, a finer k-mesh than the energies' moved an energy of adsorption by up to 0.010 eV (0.7%), a wider cell (where the site was the same) by 0.01 eV (0.8%), and more held layers by 0.04 eV (3.3%), where the percentages are of those energies' mean size. By rev-vdW-DF2's static energies this ending would take up more Si even at the film's Si-poor limit, so a lone fragment here binds to a face that would probably be partly covered. The solid TiSi2 of a cycle's reactions is the usual form, against which this one's static energy is -0.015 eV an atom in rev-vdW-DF2. The film is taken to be this form of the crystal, though it may grow in another, or be amorphous.", "method": "Plane-wave PAW DFT in our DFT code. rev-vdW-DF2 made the structures and vibrations, from starts that learned potentials proposed, and r²SCAN+rVV10, optB88-vdW and RPBE are single points on those structures. optB88-vdW is close kin to rev-vdW-DF2, so their agreement shows little, and RPBE has no dispersion, so it binds large fragments too weakly. A star marks what is adsorbed. Each fragment is alone in its cell on a clean face, where a film that grows is crowded and rough. Energies are electronic, with no zero-point energy unless they say so. The slab is Ti30Si60, with its lowest 50 atoms held, in a cell of 1.36 nm² by 25 Å, with a dipole correction. Its k-mesh is 2×2 shifted for structures and 3×3 for energies, which are extrapolated from a Gaussian smearing of 0.2 eV. Each energy had a search for lower electronic states. rev-vdW-DF2's also tested for a magnet, and the other methods have spin only where it found one. Wavenumbers are with the slab held still, so by the reduced mass the stretch of a bond to one of its atoms is too low, by up to about half where that atom is much the lighter. Reactants and products are each at their lowest found, and apart, from runs that aren't among those timed here. Atoms count as bonded within 1.22 times the sum of their covalent radii plus 0.1 Å, and hollows of different stacking aren't told apart.", "search": "The learned potential PET-MAD began 18 scans and 40 guesses with the bonds half made, and refined the lowest, which it also tried at 24 other places. Another learned potential climbed from 32 copies of the lowest tops. DFT tried 4 of the lowest paths, and a lower one may exist. Moves between sites and conformers are taken to be faster than the step. One calculator jumped between all these structures, which is the likely cause of any warning on its trajectory's energy.", "known_errors": ["Against 15 barriers of small molecules on Ru, Rh, Ir and NiAl, derived from measurements (three are those of functionals that match molecular beams, one of them RPBE), the mean absolute error was 0.41 eV (46% of the mean size) in rev-vdW-DF2, 0.50 (55%) in r²SCAN+rVV10, 0.35 (39%) in optB88-vdW and 0.16 (18%) in RPBE. On average rev-vdW-DF2 put the 7 from the gas 0.56 eV (77%) too low, the 5 splittings on the surface 0.29 eV (31%) too low and the 3 recombinations 0.28 eV (22%) too high. In rev-vdW-DF2, 29 differences between them of over 0.2 eV (0.87 on average) were 58% off, and 86% had the right sign. So rev-vdW-DF2 missed our pass mark (0.2 eV and 25%, with differences under 50% off and 85% right in sign). RPBE met it. Trends between faces are barely tested. No measured case had a halogen, a precursor or a large ligand, or was on Mo or a silicide.", "A random 162 steps were searched again on PET-MAD alone, about three times as hard and from another seed. In rev-vdW-DF2 its top was over 0.1 eV lower (about 14% of a typical barrier) in 24, and that much higher in 11. Only 10 of the lower ones were converged saddles that lead to the products, and those were at most 0.5 eV lower.", "As a test of the program alone, VASP made r²SCAN+rVV10 single points on the same structures for 1099 steps of smaller fragments without spin. Its barriers differed from our DFT code's by a mean 0.004 eV (0.6% of their mean size), and by at most 0.03."], "outcome": "On the lowest proposed path DFT found no saddle, and its start relaxed straight to the products. The top is no stationary point: DFT relaxed it with its reacting coordinates held where PET-MAD's path was highest, and with springs on any other bond within the adsorbate that was about to part.", "top_above_the_reactants_eV": {"r²SCAN+rVV10": 0.2, "optB88-vdW": 0.12, "RPBE": 0.15}, "reaction_energy_eV": {"rev-vdW-DF2": -0.9, "r²SCAN+rVV10": -0.98, "optB88-vdW": -0.77, "RPBE": -0.75, "range": "0.23 eV, 27% of their mean size (0.21 eV without RPBE)", "signs": "agree"}, "rates": {"about": "By transition-state theory, at kT/h over the highest in free energy of the top and the two sides, with no tunnelling, diffusion or count of equivalent paths. Where two fragments meet, a constant is per site, and is to be multiplied by both coverages. The adsorbate's atoms vibrate harmonically on a rigid slab, with imaginary modes and those under 50 cm⁻¹ raised to that, which understates the entropy of what is loosely bound.", "°C": [200, 300, 400], "forward": {"rev-vdW-DF2_zero_point_change_to_the_top_eV": -0.01, "rev-vdW-DF2_prefactor_over_the_top_at_300_°C_per_s": "1.5e+12", "log10_rate_constant_per_s": {"rev-vdW-DF2": [11.7, 11.8, 11.8], "r²SCAN+rVV10": [10.2, 10.6, 10.8], "optB88-vdW": [11.0, 11.2, 11.3], "RPBE": [10.7, 11.0, 11.2], "range": [1.5, 1.2, 1.0], "range_without_RPBE": [1.5, 1.2, 1.0]}}, "backward": {"rev-vdW-DF2_zero_point_change_to_the_top_eV": -0.01, "rev-vdW-DF2_prefactor_over_the_top_at_300_°C_per_s": "1.9e+12", "log10_rate_constant_per_s": {"rev-vdW-DF2": [2.1, 3.9, 5.2], "r²SCAN+rVV10": [-0.2, 2.0, 3.5], "optB88-vdW": [2.8, 4.5, 5.6], "RPBE": [2.8, 4.5, 5.7], "range": [3.0, 2.5, 2.2], "range_without_RPBE": [3.0, 2.5, 2.1]}}}, "in_rev-vdW-DF2": {"apart": {"SiFI2*": "Si to 1 Si", "SiFI*": "Si to 2 Si", "I*": "I to 1 Si and 1 Ti"}, "along_the_path": {"top": {"eV_against_the_top_on_the_structures_mesh": 0.0, "parting_Si2–I3_Å": 2.65, "bonded": "Si to 2 Si and 1 Ti; I to 1 Si"}, "after": {"eV_against_the_top_on_the_structures_mesh": -0.16, "parting_Si2–I3_Å": 3.79, "bonded": "Si to 1 Si and 1 Ti; I to 1 Si"}}, "at_the_top": {"bonds_to_the_slab_Å": {"Si2–Ti(s)": [2.58], "Si2–Si(s)": [2.89, 2.91], "I3–Si(s)": [2.87]}, "own_bonds_Å": {"F1–Si2": 1.63, "Si2–I3": 2.65, "Si2–I4": 2.53}, "bader_charge_e": -0.45, "bader_charges_e": {"F1": -0.88, "Si2": 1.24, "I3": -0.36, "I4": -0.45}, "work_function_eV": {"clean": 4.95, "with_it": 5.26}, "d_band_centre_of_the_bonded_atoms_when_clean_eV": 1.01, "largest_move_of_a_slab_atom_Å": 0.1, "wavenumbers_cm-1": "14 18 27 54 68 85 152 175 187 259 334 776", "structure_Å": "F1 0.00 0.00 2.16; Si2 -0.42 1.43 1.50; I3 1.48 2.78 2.75; I4 -2.43 2.03 2.91; Ti(s) -0.36 1.86 -1.04; Si(s) -2.05 -0.09 -0.37; Si(s) 2.01 1.99 0.04"}}, "notes": ["Another path has a saddle in rev-vdW-DF2, at +0.14 eV from this top."], "run_times": ["a search for a fragment's poses with the learned potential PET-MAD (94 atoms): 488 s on 16 vCPUs (Intel Xeon).", "a search for a step's saddles with the learned potential PET-MAD (94 atoms): 1,392 s on 16 vCPUs (AMD EPYC).", "rev-vdW-DF2 search for a saddle and its ends in our DFT code, with the learned potential PET-MAD choosing the steps, 2 runs (94 atoms): 510 to 1,344 s each on 16 vCPUs (AMD EPYC).", "rev-vdW-DF2 relaxation of a slab in our DFT code (90 atoms): 52 s on 16 vCPUs (Intel Xeon).", "rev-vdW-DF2 single point on a slab in our DFT code, with a search for lower electronic states, 3 runs (90 to 94 atoms): 31 to 409 s each on 16 vCPUs (AMD EPYC, Intel Xeon).", "r²SCAN+rVV10 single point on a slab in our DFT code, with a search for lower electronic states, 2 runs (90 to 94 atoms): 119 to 381 s each on 16 vCPUs (AMD EPYC, Intel Xeon).", "optB88-vdW single point on a slab in our DFT code, with a search for lower electronic states, 2 runs (90 to 94 atoms): 33 to 57 s each on 16 vCPUs (AMD EPYC).", "RPBE single point on a slab in our DFT code, with a search for lower electronic states, 2 runs (90 to 94 atoms): 44 to 48 s each on 16 vCPUs (AMD EPYC).", "searches for saddles and their ends with a learned potential, and not DFT (94 atoms): 24 s on one shared H100.", "rev-vdW-DF2 force constants of an adsorbate by finite differences in our DFT code (94 atoms): 1,160 s on 16 vCPUs (Intel Xeon)."]}